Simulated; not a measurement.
{"formula": "Mn2GaAl", "space_group": "Pmmm", "property": "electric field gradients and quadrupole couplings", "method": {"name": "r²SCAN", "program": "dft", "known_error": "In our tests on 74 crystals, none a known magnet or with a U, 83 quadrupole couplings lay typically 10% from the measured ones, but small ones can be far off, and in four salts with nearly degenerate d orbitals Fe's Mössbauer splittings were mostly 1.6 to 3 times too large."}, "notes": ["The gradients are for atoms at rest. Vzz is the tensor's principal value of largest size. A coupling is the size of eQVzz/h, for the isotope's tabulated quadrupole moment Q (Stone, IAEA, INDC(NDS)-0833, 2021).", "The gradients are those of the magnetic state, whose order, uneven filling of the orbitals or slight distortion can give a site a gradient or an asymmetry that the structure's symmetry forbids. Where it makes a site's atoms differ, the largest is given. An NQR line leaves out the hyperfine field of that order, which would split it.", "The remaining notes are on the crystal's structure and ground state.", "r²SCAN can give a metal moments that are too large, or that the real one lacks, and can choose the wrong order.", "r²SCAN's large moments on Mn made several metals' volumes over 5% too large in our tests."], "caution": "Some of these results are doubtful; see the notes after them.", "structure": {"cell": {"a": 2.784, "b": 3.63, "c": 5.54}, "sites": [["Mn", "2q", 0, 0, 0.2501], ["Ga", "1f", 0.5, 0.5, 0], ["Al", "1h", 0.5, 0.5, 0.5]], "relaxed_in": "r²SCAN", "starting_structure": "a calculated one from the Alexandria database"}, "values": {"sites": {"Mn": {"Vzz_1e21_V_per_m2": 5.05, "asymmetry": 0.05, "isotope": "55Mn", "quadrupole_coupling_size_MHz": 40.3, "highest_NQR_line_MHz": 12.1}, "Ga": {"Vzz_1e21_V_per_m2": 3.2, "asymmetry": 1.0, "isotope": "69Ga", "quadrupole_coupling_size_MHz": 13.2, "highest_NQR_line_MHz": 7.63}, "Al": {"Vzz_1e21_V_per_m2": -1.08, "asymmetry": 0.89, "Vzz_axis": "along b", "isotope": "27Al", "quadrupole_coupling_size_MHz": 3.82, "highest_NQR_line_MHz": 1.03}}}, "ground_state": {"method": "r²SCAN", "program": "dft", "energy_above_hull_meV_per_atom": 0, "magnetic_order": "antiferromagnetic"}, "notes_on_the_results": {"notes": ["By Löwdin's projections, Al's p orbital along the axis of Vzz holds 0.95 electrons, and the two across it 0.80 each on average. These counts move charge from anions to cations, so they compare only between sites with like neighbours, and to about 0.03 electron. In our tests an imbalance of under 0.2 electron followed the gradient poorly.", "At Mn and Ga, a coarser mesh of k-points may change the gradient by up to a quarter, or by 0.04 × 10²¹ V/m² where it is small.", "Where the asymmetry is near 1, Vzz's sign and axis say little.", "The remaining notes are on the crystal's structure and ground state.", "The crystal's relaxation began in space group P4/mmm with 4 atoms in the primitive cell, and didn't keep that symmetry."]}, "run_times": {"this_property": ["r²SCAN single point with electric field gradients, 2 runs (8 atoms, spin-polarised): 17 s (1,536 k-points) and 52 s (3,360 k-points) on 16 vCPUs (AMD EPYC).", "r²SCAN single point (8 atoms, 780 k-points, spin-polarised): 16 s on 16 vCPUs (AMD EPYC).", "Together these used 23 vCPU-minutes."]}}